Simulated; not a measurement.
{"formula": "Cu2ZnGeSe2S2", "space_group": "Pmn2_1", "property": "point defect", "of": {"defect": "N on S's site", "site": ["S", "2a", 0, 0.3431, 0.1126]}, "method": {"name": "HSE06 supercell at one k-point, with the atoms held where r²SCAN left them after a search in PBEsol, and corrected for its size", "program": "VASP 6.6.1, with our DFT code for the band gap and the permittivities, and pydefect 0.10.1 for the correction"}, "notes": ["Charges from +1 to −1 were calculated, in a supercell of 64 atoms whose images lie 12.0 Å apart. There, at one mean-value k-point, away from Γ, VASP relaxed nine defect structures with PBEsol, and then, with r²SCAN, the best at each charge that the defect held. A relaxation stops, often at its first step in the second functional, once it is predicted to gain under 4 meV more in the first or 8 meV in the second, and that gain is counted. One that runs out of steps may have up to 50 meV left. The size correction (after Kumagai and Oba) uses a static permittivity of 10.4 to 11.2 by axis. Of two sites it is on the one that is lowest at a charge of −1, by 0.00 eV in PBEsol. Its other charges were started only there, and on another site its levels may differ.", "Only the nearest neighbours are listed, so longer bonds may be left out.", "The remaining notes are on the crystal's structure and ground state.", "r²SCAN puts Cu's and Ag's filled d levels too high, so such a compound's gap is typically 0.6 to 1.1 eV too narrow, and can close."], "caution": "Some of these results are doubtful; see the notes after them.", "structure": {"cell": {"a": 7.672, "b": 6.646, "c": 6.309}, "sites": [["Cu", "4b", 0.249, 0.1895, 0], ["Zn", "2a", 0, 0.3541, 0.485], ["Ge", "2a", 0, 0.6616, 0.9889], ["Se", "4b", 0.2479, 0.8385, 0.1195], ["S", "2a", 0, 0.3431, 0.1126], ["S", "2a", 0, 0.6768, 0.6288]], "relaxed_in": "r²SCAN", "starting_structure": "a calculated one from the Materials Project"}, "values": {"host_band_gap_eV": 1.45, "stable_charges": [0, -1], "transition_levels": [{"charges": "0/-1", "above_valence_band_eV": null, "below_conduction_band_eV": null}]}, "ground_state": {"method": "r²SCAN", "program": "our DFT code", "energy_above_hull_meV_per_atom": 7, "magnetic_order": "none"}, "notes_on_the_results": {"notes": ["VASP then ran HSE06 on two of the defect's structures and on the perfect cell, with the atoms held. Those are the states that were stable in r²SCAN or might become so, and the hybrid hasn't tested any other charge. The valence-band top is the perfect cell's highest level, moved by r²SCAN's step from its k-point to the true top, and the gap of 1.5 eV is HSE06's by our DFT code.", "A carrier that is widely spread in r²SCAN isn't shown to be localised in the hybrid. In so small a cell its exchange with itself and the size correction then make its level too deep, so that isn't settled. In our tests such acceptors came out 0.15 to 0.35 eV deeper than measured.", "As the Fermi level rises through the gap, the defect's charge goes from 0 to −1. (0/−1) isn't settled, and came out 0.30 eV above the valence-band top and 1.15 eV below the conduction-band bottom. No positive state was found to be stable in the gap.", "Counting from the valence-band top, the study from r²SCAN's energies, in the same gap, has (0/−1) at 0.10 eV.", "At a charge of −1, it has 1 Ge at 1.83 Å, 1 Zn at 1.97 Å and 2 Cu at 1.98 Å, where S had 1 Ge at 2.26 Å, 2 Cu at 2.28 Å and 1 Zn at 2.35 Å. At a charge of 0, with one unpaired electron and 59% of the atoms' spin on two Cu and one N, it has 1 Ge at 1.83 Å, 2 Cu at 1.98 Å and 1 Zn at 1.97 Å, where S had 1 Ge at 2.26 Å, 2 Cu at 2.28 Å and 1 Zn at 2.35 Å.", "The remaining notes are on the crystal's structure and ground state.", "Learned potentials relaxed some other structures of this formula and put them higher, and DFT didn't calculate them, so one may still be lower."], "on_the_method": {"known_error": "Only two deep acceptors' levels were checked, which were 0.06 and 0.13 eV deeper than measured."}}, "run_times": {"this_property": ["Our DFT code, r²SCAN single point (16 atoms, 36 k-points): 24 s on 4 vCPUs (Intel Xeon Platinum 8488C).", "Our DFT code, HSE06 single point (16 atoms, 54 k-points): 2.1 min on 16 vCPUs (Intel Xeon).", "Our DFT code, r²SCAN single point with band energies (16 atoms, 64 k-points, bands at 4 k-points): 47 s on 4 vCPUs (Intel Xeon Platinum 8259CL).", "Our DFT code, r²SCAN DFPT Γ-point phonons, permittivity and Born charges with their ground state (16 atoms, 120 k-points, further k-points of its own for the field's response): 3.0 min on 16 vCPUs (AMD EPYC).", "pydefect, finite-size charge corrections, 9 runs: 2 to 3 s each on 4 vCPUs (AMD EPYC), summing to 20 s.", "Its runs, timed or not, include those on the perfect crystal, and the semilocal search for the defect's structures."]}}